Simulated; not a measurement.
{"formula": "SmTiGe", "space_group": "I4/mmm", "property": "plasma frequency and Fermi velocity", "method": {"name": "r²SCAN", "program": "Our DFT code and BoltzTraP2 26.3.1", "known_error": "In our tests on 28 metals, its plasma frequencies missed the measured ones by 13% in the median and were mostly too high, most of all in the magnets Fe and FeSn, at 1.7 and 2.6 times the measured."}, "notes": ["BoltzTraP2 interpolated the bands from 2397 irreducible k-points. The sums over the Fermi surface are at 300 K, without spin–orbit coupling. The plasma frequency is Drude's, unscreened. All electrons are taken to have one mean free path λ, which isn't calculated. Correlations that make electrons heavier are left out.", "These are the figures of the magnetic order that is given, and can change much with that order.", "The remaining notes are on the crystal's structure and ground state.", "Sm is calculated as trivalent, with its 4f electrons held in the core, so their moment and levels are left out. Its PAW file is pslibrary's, regenerated with an added f projector that was set by agreement with VASP.", "r²SCAN can give a metal moments that are too large, or that the real one lacks, and can choose the wrong order."], "values": {"plasma_frequency_eV": 2.48, "rms_fermi_velocity_1e5_m_per_s": 3.54, "resistivity_times_mean_free_path_1e-16_ohm_m2": 30.8, "lowest_plasma_frequency_eV": 1.75, "highest_plasma_frequency_eV": 2.77, "resistivity_times_mean_free_path_along_best_axis_1e-16_ohm_m2": 24.7, "resistivity_times_mean_free_path_along_worst_axis_1e-16_ohm_m2": 60.9, "spin_polarisation_of_current_percent": 68}, "structure": {"cell": {"a": 4.106, "c": 15.7}, "sites": [["Sm", "4e", 0, 0, 0.1742], ["Ti", "4c", 0, 0.5, 0], ["Ge", "4e", 0, 0, 0.3808]], "relaxed_in": "r²SCAN", "starting_structure": "a measured one from the Crystallography Open Database"}, "ground_state": {"method": "r²SCAN", "program": "our DFT code", "energy_above_hull_meV_per_atom": 0, "magnetic_order_without_4f_moments": "ferromagnetic"}, "notes_on_the_results": {"notes": ["The plasma frequency is 2.77 eV in the ab plane and 1.75 along c, with a root mean square of 2.48.", "The resistivity times λ is 24.7 × 10⁻¹⁶ Ω m² in the ab plane and 60.9 along c, with a harmonic mean of 30.8.", "The mean plasma frequency is 2.27 eV for the majority spin and 0.99 eV for the minority spin, which add in squares. In these sums the two spins have 0.27 and 0.14 states per eV and atom, with root-mean-square velocities of 4.03 and 2.40 × 10⁵ m/s. With one relaxation time, the current's spin polarisation is 68%, in favour of the majority spin."]}, "run_times": {"this_property": ["Our DFT code, r²SCAN single point with band energies, 10 runs (6 atoms, 800 k-points, spin-polarised): from 11 s (bands at 320 k-points) to 52 s (bands at 1,198 k-points) on 16 vCPUs (AMD EPYC), summing to 3.7 min.", "BoltzTraP2, band interpolation and Boltzmann transport, 5 runs (6 atoms, 10 bands): from 3 s (60 irreducible k-points) to 40 s (2,397 irreducible k-points) on 4 vCPUs (AMD EPYC), summing to 60 s.", "Together these used 63 vCPU-minutes."]}}